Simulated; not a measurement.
{"material": "amorphous SiO₂/largely crystalline HfO₂ with an oxide layer of 75% B and 25% Zr", "family": "dipole layers between amorphous silica and largely crystalline hafnia", "design": {"dopant": "B", "codopant": "Zr", "share": 25}, "added_cations_1e14_per_cm2": {"B": 5.44, "Zr": 1.81}, "method": "Learned potentials made this structure. NEP89 quenched the two films, and PET-MAD relaxed them, and then, with every mass set to 25 u, melted the middle of the stack at 5000 K, held it at 3200 K for 4.5 ps, cooled it to 1400 K in 9 ps and then to 100 K, and relaxed it. r²SCAN at 500 eV (PAW, Γ point, dipole correction) then relaxed it for up to 12 steps, towards 0.12 eV/Å. Atoms tagged 0 stayed where the potentials put them, and those tagged 2 moved as one body. The undoped stacks' and crystalline oxides' values were calculated beforehand in the DFT code, with the same PAW files. A threshold shift is the vacuum step of a blank, which is the same stack with a layer of HfO₂, less this stack's.", "check_against_measurements": "This method missed its check: for six elements, differences between mean shifts were 0.32 V off, where 0.25 was allowed and predicting no change gives 0.44. That supports a large change's direction, and not its size. The other quantities are unchecked. No measured shift was compared for B. No measured shift was compared for Zr.", "limits": "There is no silicon channel, gate metal or fixed charge, and the layer was put at the interface by hand. The potentials have no explicit long-range electrostatics. PET-MAD's energies favour large dipoles more than r²SCAN's do, so it probably exaggerates differences between layers. The slab's free faces can set its gap. The melt's height is fixed by an assumed volume for each oxide, which the added thickness mostly repeats.", "note": "This is one small glass. Its step scatters from glass to glass by 0.6 to 1.2 V, depending on the layer, so only the mean of many is a prediction. A state's shares are as the DFT code divides it among the atoms, and another division would give other shares.", "zero_of_the_shifts": "The blank only adds HfO₂ to HfO₂, which should shift nothing, yet its vacuum step lies 0.26 ± 0.05 V from that of the stack with no layer, for an unknown cause. So the zero of these shifts is unsure by about that much, and those from the blank were mostly more negative than the measured ones. This layer's mean shift is negative from the blank and positive from the stack with no layer, so the calculation doesn't show which way it moves a threshold.", "threshold_shift_of_all_cells_V": {"mean": -0.006, "standard_error": 0.083, "cells": 126, "mean_from_the_stack_with_no_layer": 0.252}, "r2SCAN": {"vacuum_step_hafnia_less_silica_eV": -1.663, "slab_gap_eV": 4.29, "highest_filled_state_shares": {"Si": 0.0, "O": 0.95, "Hf": 0.02, "B": 0.02, "Zr": 0.01}, "lowest_empty_state_shares": {"Si": 0.0, "O": 0.39, "Hf": 0.39, "B": 0.01, "Zr": 0.21}, "threshold_shift_V": 0.184, "largest_force_left_eV_per_angstrom": 0.908, "dopants": {"B": {"effective_coordination_number": 2.96, "oxygen_bond_angstrom": 1.368, "share_of_its_oxygens_on_Si": 0.18, "share_of_its_oxygens_on_Hf": 0.65}, "Zr": {"effective_coordination_number": 5.49, "oxygen_bond_angstrom": 2.082, "share_of_its_oxygens_on_Si": 0.17, "share_of_its_oxygens_on_Hf": 0.67}}, "Si_O_Si_bridges": 43, "oxygens_on_one_Si": 10, "O_O_bonds": 0}, "structure_from_the_learned_potentials": {"cell_angstrom": [10.5, 10.5, 29.0], "elements": "Si O Si O O O O O O Si O O Si O O O Si O O O Si O O O Si O O O O O Si O Si Si Si Si Si Si O O O O O Si Si O O O Si O O Si O Si Si O O Si O Si O O O O Si O O O O O Si O O Hf O O O O O O O O Hf Hf O Hf O O Hf O O O O O O O O O Hf Hf Hf Hf Hf Hf Hf O Hf O O O O O Hf Hf Hf Hf O O O Hf O O O Hf O O O Hf O O O O O Hf Hf O O O O Hf O Hf O O B O O B O B O O O O B O Zr Zr O O O B O B O", "tags": "001010011000010001111111000001010000111000110110110101100110010001101110211221221112112121212112221212111221111211212211222211222212122112121221111111111111111111111", "positions_angstrom": [[4.132, 8.754, 6.134], [2.688, 8.373, 5.433], [8.832, 9.965, 14.007], [7.721, 10.191, 6.496], [8.829, 9.731, 12.372], [3.812, 10.216, 6.742], [1.936, 1.716, 6.253], [4.872, 1.676, 10.269], [3.274, 10.076, 10.445], [5.612, 3.394, 6.846], [0.353, 2.418, 8.343], [10.269, 0.332, 6.849], [8.254, 7.881, 8.67], [9.533, 3.231, 10.446], [8.756, 3.938, 8.105], [3.432, 5.638, 8.553], [9.342, 2.672, 8.936], [2.463, 1.811, 11.265], [1.156, 5.758, 12.55], [7.156, 2.659, 10.673], [3.462, 8.698, 11.23], [5.138, 4.206, 11.03], [8.757, 3.314, 12.925], [1.28, 6.572, 10.131], [0.407, 1.832, 6.804], [3.043, 1.366, 8.522], [9.001, 9.326, 8.653], [4.945, 4.82, 6.423], [0.233, 7.231, 5.754], [9.071, 8.614, 14.862], [9.237, 6.753, 6.193], [2.091, 8.244, 12.012], [8.638, 3.799, 6.478], [2.546, 6.866, 9.178], [3.883, 5.871, 6.998], [1.753, 7.31, 6.28], [1.009, 7.063, 11.658], [8.284, 3.576, 11.423], [4.764, 8.781, 12.187], [9.83, 2.774, 5.977], [2.514, 5.866, 6.102], [5.71, 3.415, 8.451], [0.968, 2.235, 13.431], [2.461, 2.405, 12.779], [7.04, 8.724, 6.277], [7.315, 7.742, 12.648], [3.449, 1.794, 13.922], [8.46, 1.379, 8.458], [5.706, 3.022, 10.04], [10.27, 0.193, 14.571], [4.424, 7.41, 7.023], [8.551, 8.219, 11.739], [5.634, 8.903, 5.472], [5.986, 4.973, 12.184], [0.411, 1.7, 14.849], [9.16, 6.843, 7.816], [8.917, 5.226, 5.765], [3.366, 1.131, 10.102], [8.022, 7.745, 10.254], [3.354, 1.25, 6.954], [6.888, 8.104, 7.798], [9.988, 7.515, 11.871], [7.098, 3.296, 6.181], [4.581, 2.198, 6.442], [8.854, 0.055, 7.608], [5.239, 6.309, 12.673], [6.77, 4.186, 15.873], [1.863, 7.658, 7.9], [7.511, 5.041, 11.562], [3.673, 7.631, 10.039], [5.754, 7.824, 13.061], [8.114, 7.74, 5.53], [9.058, 1.356, 23.513], [4.062, 3.007, 19.461], [9.822, 7.342, 17.171], [6.249, 1.354, 23.563], [9.059, 4.859, 23.511], [8.122, 8.38, 19.844], [1.319, 3.105, 21.752], [3.814, 8.355, 23.514], [2.156, 6.785, 18.678], [1.056, 7.169, 14.975], [9.125, 6.662, 19.377], [10.353, 10.103, 23.14], [7.907, 4.902, 19.876], [1.489, 4.665, 18.264], [3.809, 1.361, 23.509], [5.352, 3.085, 17.851], [7.686, 1.356, 22.04], [5.222, 1.14, 19.468], [3.85, 6.604, 21.554], [2.305, 9.236, 15.984], [9.065, 8.357, 23.514], [5.369, 1.042, 16.22], [2.995, 0.085, 17.783], [3.806, 4.859, 23.515], [6.248, 4.854, 23.564], [3.844, 3.112, 21.554], [8.478, 3.966, 14.758], [5.103, 6.606, 23.14], [6.254, 9.724, 15.896], [2.438, 4.857, 22.038], [9.325, 3.122, 19.448], [6.514, 4.756, 18.153], [4.211, 6.487, 19.375], [6.569, 3.106, 21.751], [10.356, 6.606, 23.136], [5.046, 8.27, 19.637], [7.479, 10.184, 17.549], [7.912, 1.238, 19.796], [10.398, 5.029, 19.45], [9.095, 3.104, 21.556], [3.712, 2.206, 15.877], [4.092, 9.948, 19.484], [7.686, 4.856, 22.04], [9.161, 10.083, 19.289], [9.098, 10.104, 21.556], [0.999, 4.856, 23.561], [5.272, 4.731, 19.812], [1.294, 1.275, 18.214], [0.999, 1.355, 23.567], [6.255, 8.357, 23.566], [6.572, 10.105, 21.748], [5.098, 3.106, 23.138], [2.772, 4.664, 19.861], [5.724, 8.305, 14.588], [6.574, 6.607, 21.753], [5.106, 10.104, 23.138], [1.322, 10.106, 21.752], [3.849, 10.102, 21.557], [0.205, 8.039, 19.524], [9.099, 6.607, 21.554], [4.481, 3.906, 15.296], [2.441, 8.357, 22.04], [2.435, 1.356, 22.041], [2.624, 1.403, 19.895], [0.016, 10.149, 17.679], [1.325, 6.608, 21.746], [4.562, 9.144, 16.991], [10.349, 3.104, 23.14], [10.376, 1.236, 19.69], [7.69, 8.356, 22.041], [1.005, 8.354, 23.563], [2.43, 8.705, 19.907], [1.47, 5.947, 15.328], [0.275, 3.034, 18.031], [8.071, 6.045, 17.609], [5.742, 4.127, 14.954], [2.145, 5.049, 14.528], [9.002, 6.372, 16.631], [7.959, 3.07, 17.977], [1.257, 5.437, 16.559], [7.494, 0.165, 14.56], [2.812, 2.979, 17.765], [1.532, 7.826, 19.321], [6.257, 4.176, 13.642], [0.297, 8.733, 15.931], [6.671, 1.496, 18.087], [5.166, 6.131, 17.709], [9.715, 2.634, 15.417], [9.105, 5.696, 15.461], [2.033, 4.959, 13.188], [1.598, 1.596, 15.974], [3.276, 9.58, 16.816], [2.716, 3.987, 12.533]]}, "structure_after_r2SCAN": {"cell_angstrom": [10.5, 10.5, 29.0], "elements": "Si O Si O O O O O O Si O O Si O O O Si O O O Si O O O Si O O O O O Si O Si Si Si Si Si Si O O O O O Si Si O O O Si O O Si O Si Si O O Si O Si O O O O Si O O O O O Si O O Hf O O O O O O O O Hf Hf O Hf O O Hf O O O O O O O O O Hf Hf Hf Hf Hf Hf Hf O Hf O O O O O Hf Hf Hf Hf O O O Hf O O O Hf O O O Hf O O O O O Hf Hf O O O O Hf O Hf O O B O O B O B O O O O B O Zr Zr O O O B O B O", "tags": "001010011000010001111111000001010000111000110110110101100110010001101110211221221112112121212112221212111221111211212211222211222212122112121221111111111111111111111", "positions_angstrom": [[4.132, 8.754, 6.134], [2.688, 8.373, 5.433], [8.63, 9.753, 13.954], [7.721, 10.191, 6.496], [8.79, 9.459, 12.349], [3.812, 10.216, 6.742], [1.936, 1.716, 6.253], [4.88, 1.559, 10.234], [3.357, 9.975, 10.355], [5.612, 3.394, 6.846], [0.353, 2.418, 8.343], [10.269, 0.332, 6.849], [8.254, 7.881, 8.67], [9.509, 3.205, 10.46], [8.756, 3.938, 8.105], [3.432, 5.638, 8.553], [9.342, 2.672, 8.936], [2.425, 1.637, 11.232], [1.741, 5.822, 12.5], [7.137, 2.536, 10.582], [3.438, 8.652, 11.235], [5.078, 4.061, 10.976], [8.593, 2.944, 12.892], [1.245, 6.584, 10.108], [0.407, 1.832, 6.804], [3.043, 1.366, 8.522], [9.001, 9.326, 8.653], [4.945, 4.82, 6.423], [0.233, 7.231, 5.754], [8.676, 8.446, 14.918], [9.237, 6.753, 6.193], [1.992, 8.338, 11.948], [8.638, 3.799, 6.478], [2.546, 6.866, 9.178], [3.883, 5.871, 6.998], [1.753, 7.31, 6.28], [1.071, 7.003, 11.671], [8.218, 3.404, 11.416], [4.721, 8.642, 12.222], [9.83, 2.774, 5.977], [2.514, 5.866, 6.102], [5.71, 3.415, 8.451], [0.862, 1.894, 13.343], [2.387, 2.099, 12.786], [7.04, 8.724, 6.277], [7.241, 7.499, 12.578], [3.326, 1.361, 13.888], [8.46, 1.379, 8.458], [5.682, 2.913, 9.988], [10.084, -0.105, 14.504], [4.424, 7.41, 7.023], [8.561, 7.934, 11.762], [5.634, 8.903, 5.472], [5.883, 4.756, 12.184], [0.266, 1.39, 14.752], [9.16, 6.843, 7.816], [8.917, 5.226, 5.765], [3.373, 1.038, 10.071], [8.117, 7.595, 10.235], [3.354, 1.25, 6.954], [6.888, 8.104, 7.798], [9.991, 7.189, 12.012], [7.098, 3.296, 6.181], [4.581, 2.198, 6.442], [8.854, 0.055, 7.608], [5.132, 6.096, 12.625], [6.517, 3.692, 15.817], [1.863, 7.658, 7.9], [7.446, 4.849, 11.667], [3.674, 7.539, 10.098], [5.682, 7.581, 12.997], [8.114, 7.74, 5.53], [8.8, 0.815, 23.354], [3.805, 2.523, 19.331], [9.403, 7.037, 16.995], [5.992, 0.813, 23.404], [8.801, 4.317, 23.352], [7.917, 7.847, 19.692], [1.062, 2.564, 21.592], [3.557, 7.814, 23.355], [2.023, 6.237, 18.424], [0.653, 6.741, 14.901], [8.912, 6.131, 19.232], [10.096, 9.562, 22.981], [7.669, 4.364, 19.728], [1.225, 4.171, 18.11], [3.552, 0.82, 23.35], [5.092, 2.569, 17.711], [7.429, 0.815, 21.881], [4.976, 0.646, 19.376], [3.593, 6.063, 21.395], [2.12, 8.666, 15.982], [8.807, 7.816, 23.355], [5.263, 0.576, 16.121], [2.874, -0.256, 17.567], [3.549, 4.318, 23.356], [5.99, 4.313, 23.405], [3.586, 2.571, 21.395], [8.238, 3.587, 14.705], [4.846, 6.064, 22.981], [6.237, 9.321, 15.782], [2.18, 4.315, 21.879], [9.097, 2.603, 19.313], [6.297, 4.241, 18.011], [4.016, 5.996, 19.233], [6.312, 2.564, 21.592], [10.098, 6.064, 22.976], [4.863, 7.767, 19.545], [7.376, 9.731, 17.488], [7.656, 0.727, 19.689], [10.181, 4.484, 19.35], [8.838, 2.563, 21.398], [3.565, 1.729, 15.855], [3.897, 9.43, 19.304], [7.428, 4.315, 21.881], [8.872, 9.589, 19.127], [8.84, 9.563, 21.397], [0.742, 4.315, 23.402], [5.031, 4.215, 19.663], [1.069, 0.771, 18.083], [0.741, 0.813, 23.408], [5.998, 7.816, 23.406], [6.315, 9.563, 21.589], [4.841, 2.565, 22.979], [2.508, 4.158, 19.731], [5.636, 7.923, 14.556], [6.316, 6.066, 21.594], [4.848, 9.563, 22.979], [1.065, 9.565, 21.593], [3.591, 9.561, 21.398], [0.051, 7.38, 19.315], [8.841, 6.066, 21.395], [4.227, 3.486, 15.217], [2.184, 7.816, 21.881], [2.178, 0.815, 21.882], [2.368, 0.889, 19.738], [-0.156, 9.634, 17.581], [1.068, 6.066, 21.587], [4.437, 8.725, 16.939], [10.092, 2.563, 22.981], [10.114, 0.718, 19.539], [7.433, 7.815, 21.882], [0.748, 7.813, 23.404], [2.237, 8.16, 19.686], [0.931, 5.479, 15.277], [0.058, 2.51, 17.918], [7.918, 5.442, 17.476], [5.492, 3.717, 14.891], [1.566, 4.52, 14.505], [8.694, 5.989, 16.459], [7.73, 2.533, 17.842], [0.594, 4.99, 16.497], [7.273, -0.015, 14.42], [2.583, 2.577, 17.629], [1.371, 7.251, 19.09], [6.041, 3.882, 13.602], [0.042, 8.367, 15.844], [6.42, 1.007, 17.999], [5.01, 5.663, 17.583], [9.593, 2.349, 15.326], [8.696, 5.424, 15.22], [2.019, 4.701, 13.209], [1.425, 1.166, 15.875], [3.14, 9.126, 16.702], [2.719, 3.683, 12.653]]}, "run_times": ["melt and quench of 2 cells with the learned potential PET-MAD, 64 runs (165 atoms): 2,003 to 8,393 s each on 4 vCPUs (AMD EPYC, Intel Xeon).", "r²SCAN relaxation, 128 runs (165 atoms): 113 to 844 s each on 16 vCPUs (AMD EPYC, Intel Xeon).", "HSE06 single point, 4 runs (165 atoms): 447 to 680 s each on 16 vCPUs (AMD EPYC, Intel Xeon)."]}